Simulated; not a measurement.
{"formula": "PmPo", "space_group": "Fm-3m", "property": "Bader charges", "method": {"name": "r²SCAN+rVV10, with Bader's analysis of the density", "program": "our DFT code", "known_error": "In our tests on ten compounds of lanthanides with 4f in the core, our DFT code's charge on the lanthanide was 0.03 to 0.08 e higher than VASP's, and no other element's differed by more."}, "notes": ["A Bader charge is not an oxidation state: in a salt it's usually smaller, and in an alloy it also counts how the atoms share the space.", "Our own script averages the atoms' charges, and gives any maximum of the density on a bond between two like atoms of a non-metal or metalloid to those atoms.", "Electrons between the atoms, as in an electride, count as an atom's unless the density has a maximum there.", "The values leave out spin–orbit coupling.", "The remaining notes are on the crystal's structure and ground state.", "A real form can lie above another if it is made at high pressure or temperature. DFT can also misrank two forms, as r²SCAN puts rutile above anatase, and hcp Co above bcc.", "Nearly all the compounds of Po from which the hull is built are copies of like elements' compounds, so a missing competing phase is likelier than usual.", "Pm is calculated as trivalent, with its 4f electrons held in the core, so their moment and levels are left out. Its PAW file is pslibrary's, regenerated with an added f projector that was set by agreement with VASP.", "The ground state's values with spin–orbit coupling are our DFT code's without it, plus the changes that VASP finds in r²SCAN, since our DFT code can't add it with our PAW files that hold 4f electrons in the core."], "values": {"mean_charges_e": {"Pm": 1.43, "Po": -1.43}, "mean_basin_volumes_Å3": {"Pm": 22.7, "Po": 43.9}}, "structure": {"cell": {"a": 6.435}, "sites": [["Pm", "4a", 0, 0, 0], ["Po", "4b", 0.5, 0.5, 0.5]], "relaxed_in": "r²SCAN+rVV10", "starting_structure": "a measured one from the Crystallography Open Database"}, "ground_state": {"method": "r²SCAN+rVV10", "program": "our DFT code", "energy_above_hull_meV_per_atom": 36, "magnetic_order_without_4f_moments": "none"}, "notes_on_the_results": {"notes": ["The remaining notes are on the crystal's structure and ground state.", "The crystal lies 36 meV per atom above another structure of this formula, one built by analogy with a form of GdTe, in space group P-6m2."]}, "run_times": {"this_property": ["Our DFT code, r²SCAN+rVV10 single point with Bader charges (2 atoms, 15×15×15 k-mesh): 7 s on 4 vCPUs (AMD EPYC)."]}}